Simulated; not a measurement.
{"material": "amorphous Hf₀.₇Sc₀.₃O₁.₈₅ on GaN", "family": "amorphous insulators on GaN and silicon carbide", "design": {"channel": "GaN", "host": "Hf", "guest": "Sc", "share": 0.3, "nitrogen": 0}, "what": "one cell of amorphous Hf₀.₇Sc₀.₃O₁.₈₅", "formula": "Hf24Sc10O63", "method": "Quenched from the melt with the learned potential PET-MAD, which also gave the vibrations, and relaxed with its cell in r²SCAN (our DFT code). The gap with vibrations is from one snapshot, so its difference from the gap at rest is noisy. A gap is at Γ. It passes over one filled level for every 20 anions, and up to as many empty ones that are spread over fewer than ten atoms. The optical permittivity is from r²SCAN in VASP.", "check_against_measurements": {"summary": "Barriers for holes were compared with 18 photoemission values from three groups, mostly of simple oxides on GaN. A change of insulator within one group's values was 0.63 eV off, against 1.03 eV for predicting no change, but among the metal oxides alone it was hardly better than predicting no change. Barriers for electrons failed the same check (1.6 eV off, no better than no change), and oxynitrides, the interface's own dipole and the other properties are unchecked.", "properties": {"barrier for holes": {"bar": "missed, with an error in a change of 0.63 eV, where 0.5 was allowed and predicting no change gives 1.03", "least_change_taken_as_resolved": "0.65 eV"}}, "failed": {"barrier for electrons": "an error in a change of 1.63 eV, against a bar of 0.50 and 1.60 for predicting no change"}}, "known_limit": "Against 12 measured cases on GaN and SiC, ten of this method's conduction edges were within about 0.8 eV, as often high as low. MgO's was about 3 eV too low, and that of an oxide of Al and Ti 1.5 eV too high. So a change in the barrier for electrons between insulators was no better than predicting none.", "caveats": ["By our own rule, a cell is partly crystallised if its cations' strongest Bragg peak is over half a perfect crystal's. Glassy ones have 0.15 to 0.4 of it, and some lie between.", "The hybrid's gaps of these glasses can miss those of real films by about 2 eV either way. Silica's is 9.9 eV against a measured 8.9 (Afanas'ev and Stesmans, 2000), and MgO's barriers on GaN are 2.3 eV for holes and 0.1 for electrons, against a measured 1.2 and 2.8 (Supardan and colleagues, 2019)."], "quench_ps": 13.8, "partly_crystallised": true, "density_g_cm3": 7.543, "optical_permittivity_zz": 4.056, "gap_ev": {"r2scan": 4.604, "hse06": 5.818, "dielectric_dependent_pbe0": 6.554, "dielectric_dependent_pbe0_with_vibrations": 6.317}, "cations": {"Hf": {"anions_around": 6.375, "median_bond_angstrom": 2.104}, "Sc": {"anions_around": 6.5, "median_bond_angstrom": 2.136}}, "largest_force_left_ev_angstrom": 0.035, "structure_from_learned_potential": {"lattice_angstrom": [[10.814, 0.0, 0.0], [0.0, 10.814, 0.0], [0.0, 0.0, 10.814]], "sites_fractional": [["O", 0.2834, 0.4438, 0.4674], ["O", 0.477, 0.6141, 0.4789], ["O", 0.9856, 0.4077, 0.7016], ["O", 0.2533, 0.4368, 0.2218], ["Hf", 0.3822, 0.5196, 0.6073], ["O", 0.7587, 0.9381, 0.3885], ["O", 0.9381, 0.1119, 0.37], ["Hf", 0.6958, 0.47, 0.3583], ["Hf", 0.1565, 0.377, 0.0673], ["O", 0.7736, 0.3414, 0.9927], ["O", 0.2519, 0.4825, 0.9484], ["Hf", 0.8863, 0.5257, 0.59], ["O", 0.9906, 0.8735, 0.4618], ["O", 0.2007, 0.982, 0.9209], ["O", 0.8292, 0.8601, 0.895], ["Hf", 0.8739, 0.8099, 0.7189], ["O", 0.4281, 0.2273, 0.1993], ["O", 0.7419, 0.2973, 0.7421], ["Hf", 0.162, 0.8031, 0.9873], ["Sc", 0.6242, 0.9933, 0.5256], ["O", 0.8157, 0.1021, 0.1411], ["O", 0.5132, 0.1288, 0.6009], ["Sc", 0.8743, 0.3217, 0.147], ["O", 0.8366, 0.7074, 0.5507], ["Sc", 0.634, 0.6767, 0.5649], ["Hf", 0.6227, 0.2882, 0.6062], ["Sc", 0.1217, 0.0897, 0.0606], ["O", 0.752, 0.2986, 0.2815], ["Hf", 0.9121, 0.6228, 0.1226], ["O", 0.3055, 0.9874, 0.7171], ["O", 0.5404, 0.6569, 0.0256], ["O", 0.8753, 0.4672, 0.4202], ["O", 0.0162, 0.4035, 0.9383], ["Hf", 0.9001, 0.2879, 0.832], ["Hf", 0.1155, 0.1649, 0.3507], ["Sc", 0.3838, 0.8088, 0.7178], ["Sc", 0.1419, 0.356, 0.5936], ["O", 0.3425, 0.9647, 0.445], ["Hf", 0.4772, 0.8293, 0.1027], ["O", 0.9645, 0.17, 0.6846], ["O", 0.2342, 0.2236, 0.7044], ["Sc", 0.3929, 0.7752, 0.4257], ["Hf", 0.3628, 0.3256, 0.8467], ["Hf", 0.7469, 0.1209, 0.3176], ["Hf", 0.6393, 0.4763, 0.0456], ["O", 0.5569, 0.3564, 0.4358], ["O", 0.4616, 0.3689, 0.6794], ["O", 0.0227, 0.9283, 0.7004], ["O", 0.6533, 0.8858, 0.0542], ["O", 0.4888, 0.4379, 0.9356], ["O", 0.0419, 0.662, 0.9943], ["O", 0.028, 0.9213, 0.0713], ["O", 0.4517, 0.633, 0.7469], ["O", 0.3104, 0.7419, 0.071], ["O", 0.2756, 0.742, 0.584], ["Hf", 0.8414, 0.9379, 0.0662], ["Hf", 0.1144, 0.0747, 0.7648], ["O", 0.4081, 0.999, 0.0871], ["O", 0.0833, 0.3366, 0.4121], ["Sc", 0.0953, 0.5486, 0.8298], ["O", 0.4638, 0.181, 0.8595], ["O", 0.0191, 0.4687, 0.175], ["O", 0.5233, 0.8374, 0.5718], ["O", 0.5497, 0.4618, 0.2141], ["O", 0.8388, 0.79, 0.1769], ["O", 0.9734, 0.6522, 0.7325], ["O", 0.7822, 0.9497, 0.6313], ["O", 0.2229, 0.6874, 0.3572], ["O", 0.6998, 0.725, 0.7382], ["O", 0.9886, 0.6635, 0.3032], ["O", 0.2329, 0.4713, 0.715], ["O", 0.2059, 0.0546, 0.2293], ["O", 0.232, 0.7186, 0.8388], ["O", 0.6966, 0.4897, 0.576], ["O", 0.6941, 0.6623, 0.3744], ["O", 0.1267, 0.094, 0.5294], ["Hf", 0.4103, 0.3638, 0.3106], ["Hf", 0.8435, 0.777, 0.3689], ["O", 0.5698, 0.0764, 0.3512], ["O", 0.2394, 0.2336, 0.9764], ["O", 0.0705, 0.5657, 0.5219], ["Hf", 0.922, 0.0464, 0.5475], ["O", 0.3138, 0.2036, 0.4032], ["Hf", 0.3305, 0.1009, 0.5663], ["Hf", 0.1167, 0.5094, 0.3389], ["Sc", 0.3829, 0.6119, 0.9251], ["Hf", 0.6634, 0.7563, 0.9122], ["O", 0.4786, 0.8541, 0.8828], ["O", 0.4668, 0.8548, 0.2773], ["O", 0.7826, 0.5008, 0.1823], ["O", 0.7665, 0.6151, 0.9817], ["Hf", 0.1177, 0.7409, 0.4934], ["O", 0.0547, 0.235, 0.1638], ["O", 0.0017, 0.1386, 0.9097], ["Sc", 0.3915, 0.0282, 0.9031], ["Hf", 0.397, 0.0594, 0.2728], ["O", 0.7463, 0.159, 0.5136]]}, "structure_after_r2scan": {"lattice_angstrom": [[10.617, 0.094, 0.041], [0.094, 10.93, 0.002], [0.041, 0.002, 10.893]], "sites_fractional": [["O", 0.2908, 0.4404, 0.466], ["O", 0.4645, 0.6294, 0.4738], ["O", 0.9951, 0.4271, 0.7189], ["O", 0.2588, 0.4426, 0.2166], ["Hf", 0.4046, 0.5096, 0.6002], ["O", 0.7548, 0.9313, 0.3844], ["O", 0.9431, 0.099, 0.3747], ["Hf", 0.6862, 0.469, 0.3491], ["Hf", 0.1627, 0.3762, 0.067], ["O", 0.7732, 0.3398, 0.9839], ["O", 0.2541, 0.4785, 0.9398], ["Hf", 0.8552, 0.5003, 0.6019], ["O", 0.9789, 0.8553, 0.4923], ["O", 0.2045, 0.9833, 0.9216], ["O", 0.8302, 0.8575, 0.8906], ["Hf", 0.8719, 0.8147, 0.7089], ["O", 0.4201, 0.2233, 0.1924], ["O", 0.7676, 0.3491, 0.7109], ["Hf", 0.162, 0.8049, 0.9815], ["Sc", 0.6172, 0.9929, 0.5176], ["O", 0.819, 0.0917, 0.1395], ["O", 0.5182, 0.1361, 0.5966], ["Sc", 0.8772, 0.3203, 0.1416], ["O", 0.8317, 0.6858, 0.5527], ["Sc", 0.626, 0.6834, 0.5635], ["Hf", 0.6302, 0.2922, 0.5934], ["Sc", 0.1234, 0.089, 0.0631], ["O", 0.7507, 0.292, 0.2711], ["Hf", 0.914, 0.6178, 0.1216], ["O", 0.3129, 0.9999, 0.7214], ["O", 0.5397, 0.6517, 0.0217], ["O", 0.8385, 0.4195, 0.4495], ["O", 0.0166, 0.4072, 0.9471], ["Hf", 0.9063, 0.3014, 0.8356], ["Hf", 0.1165, 0.1661, 0.3535], ["Sc", 0.3853, 0.8129, 0.7168], ["Sc", 0.1425, 0.3746, 0.589], ["O", 0.3567, 0.976, 0.4477], ["Hf", 0.4745, 0.8216, 0.1074], ["O", 0.9632, 0.1841, 0.6864], ["O", 0.2358, 0.2365, 0.7055], ["Sc", 0.3669, 0.7816, 0.429], ["Hf", 0.3712, 0.3168, 0.8464], ["Hf", 0.7547, 0.1165, 0.3147], ["Hf", 0.6384, 0.4764, 0.0418], ["O", 0.5518, 0.3552, 0.4329], ["O", 0.4694, 0.3571, 0.6834], ["O", 0.0136, 0.9483, 0.7123], ["O", 0.6549, 0.8727, 0.0594], ["O", 0.4944, 0.4366, 0.9288], ["O", 0.0427, 0.6638, 0.991], ["O", 0.0305, 0.9231, 0.0683], ["O", 0.4567, 0.6343, 0.7356], ["O", 0.3068, 0.7402, 0.0699], ["O", 0.2597, 0.7781, 0.5905], ["Hf", 0.8409, 0.9296, 0.0647], ["Hf", 0.1181, 0.0844, 0.7683], ["O", 0.4124, 0.9926, 0.0878], ["O", 0.0861, 0.3374, 0.4071], ["Sc", 0.103, 0.5543, 0.8276], ["O", 0.477, 0.1761, 0.8654], ["O", 0.0236, 0.4673, 0.1754], ["O", 0.5202, 0.8427, 0.5773], ["O", 0.5454, 0.4555, 0.2089], ["O", 0.8505, 0.787, 0.1791], ["O", 0.0148, 0.6852, 0.7156], ["O", 0.7757, 0.9513, 0.6285], ["O", 0.2065, 0.6788, 0.3854], ["O", 0.7065, 0.7204, 0.7384], ["O", 0.9758, 0.6453, 0.3065], ["O", 0.2412, 0.4935, 0.699], ["O", 0.2052, 0.0522, 0.2319], ["O", 0.2405, 0.719, 0.8379], ["O", 0.653, 0.5015, 0.5769], ["O", 0.6948, 0.6559, 0.3697], ["O", 0.1287, 0.096, 0.5342], ["Hf", 0.4049, 0.3568, 0.3052], ["Hf", 0.8423, 0.7695, 0.3724], ["O", 0.5731, 0.0802, 0.3451], ["O", 0.2447, 0.2307, 0.9759], ["O", 0.0487, 0.5389, 0.5206], ["Hf", 0.923, 0.0537, 0.5578], ["O", 0.3136, 0.2039, 0.4005], ["Hf", 0.3321, 0.1083, 0.5677], ["Hf", 0.1206, 0.5139, 0.3404], ["Sc", 0.386, 0.609, 0.9146], ["Hf", 0.6659, 0.7537, 0.9106], ["O", 0.4832, 0.8506, 0.8824], ["O", 0.4562, 0.8495, 0.2792], ["O", 0.7828, 0.4953, 0.1799], ["O", 0.7705, 0.6106, 0.9805], ["Hf", 0.0976, 0.7193, 0.5401], ["O", 0.0585, 0.236, 0.1653], ["O", 0.0061, 0.1515, 0.9115], ["Sc", 0.3991, 0.0254, 0.9052], ["Hf", 0.3987, 0.057, 0.2709], ["O", 0.7506, 0.1568, 0.5123]]}, "run_times": ["r²SCAN and HSE06 on the channel's crystal in our DFT code (4 atoms): 11 s on 16 vCPUs (Intel Xeon).", "melt, quench and vibrations of the glass with PET-MAD, 6 runs (97 atoms): 1,925 to 2,149 s each on 4 vCPUs (AMD EPYC).", "r²SCAN relaxation of the glass in our DFT code, 6 runs (97 atoms): 108 to 354 s each on 16 vCPUs (AMD EPYC, Intel Xeon).", "levels of the glass in our DFT code, once with HSE06 and twice with dielectric-dependent PBE0, 6 runs (97 atoms): 325 to 1,279 s each on 16 vCPUs (AMD EPYC, Intel Xeon).", "melt and quench of the insulator on the channel with PET-MAD, 10 runs (291 atoms): 1,119 to 1,877 s each on 16 vCPUs (AMD EPYC).", "r²SCAN relaxation of the stack in our DFT code, 10 runs (381 atoms): 433 to 1,023 s each on 16 vCPUs (AMD EPYC, Intel Xeon)."]}